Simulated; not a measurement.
{"formula": "CsGdAuTe3", "space_group": "Cmcm", "property": "orbital make-up of the electronic states", "method": {"name": "r²SCAN+rVV10, with Löwdin's projections of the states", "program": "our DFT code", "known_error": "In our tests on 61 crystals, our DFT code and VASP agreed within 0.05 eV on a centre and 1 point on a share nine times in ten, but another choice of orbitals often changes a share by 10 to 60% of itself, and typically moves a centre by 0.1 eV, or by 0.3 for an early metal's d and 0.7 for a metal's p."}, "notes": ["Our DFT code projects the states on free atoms' orbitals, made orthogonal by Löwdin's method, and our own script averages over energy, so counts and shares are approximate.", "A shell's centre is the mean energy of the middle 80% of its filled states, over all its element's atoms, and its marks are the means around their 10% and 90% points. Its count includes its share of the bonds, so a formally empty shell has one too.", "r²SCAN puts Gd's filled 4f states about 3 eV too high, and its empty ones too low.", "Energies are from the Fermi level, and states are counted down to −12 eV, or −17 for Cs 5p, Gd 5d, Te 5s and Te 5p. A shell may have gaps between its marks, so its centre is a mean and needn't be a level. Weight in a distant band can pull a mark far out, and the centre too.", "Densities of states are of both spins, and are converged to about 5%, except beside narrow peaks and in dips. Those at the Fermi level are averaged over about 0.1 eV, so beside a steep edge they take in its tail.", "The empty d shell of Cs isn't projected on, though those of Ca, Sr and Ba are. So the other atoms' figures take in part of that weight, and can read up to about a fifth higher than they would beside one of those three.", "The rest of the states lies in shells that aren't named, such as most elements' outer s, or in no orbital, as between the atoms. Most metals' empty p shells aren't projected on, so their neighbours' counts and shares take in part of that weight.", "The d shell of Gd is wide enough to take in part of the neighbours' states, so its weight in the filled states and at the Fermi level can be too high."], "caution": "The crystal's structure or ground state is in some doubt; see the notes after the results.", "values": {"filled_shells": {"Cs 5p": {"electrons_per_atom": 6.0, "centre_eV": -8.42, "lower_mark_eV": -8.7, "upper_mark_eV": -8.3}, "Gd 5d": {"electrons_per_atom": 2.1, "centre_eV": null, "lower_mark_eV": null, "upper_mark_eV": -0.7}, "Gd 4f": {"electrons_per_atom": 7.1, "centre_eV": -4.9, "lower_mark_eV": -4.9, "upper_mark_eV": -4.8}, "Au 5d": {"electrons_per_atom": 9.7, "centre_eV": -3.94, "lower_mark_eV": -4.6, "upper_mark_eV": -1.7}, "Te 5s": {"electrons_per_atom": 1.8, "centre_eV": -10.58, "lower_mark_eV": -11.2, "upper_mark_eV": -7.8}, "Te 5p": {"electrons_per_atom": 4.6, "centre_eV": -1.85, "lower_mark_eV": -4.3, "upper_mark_eV": -0.3}}, "states_at_the_fermi_level_per_eV_per_atom": 0.49, "mean_states_per_eV_per_atom_in_ranges_from_the_fermi_level": {"−1.5 to 0 eV": 0.93, "−0.3 to 0 eV": 0.82, "0 to 0.3 eV": 0.29, "0 to 1.5 eV": 0.11}, "shares_at_the_fermi_level_percent": {"Te 5p": 76, "Au 5d": 13, "Gd 5d": 5, "Gd 4f": 2, "the rest": 4}, "states_at_the_fermi_level_per_eV_per_atom_of_its_element": {"Gd 5d": 0.15, "Gd 4f": 0.053, "Au 5d": 0.38, "Te 5s": 0.005, "Te 5p": 0.75}}, "structure": {"cell": {"a": 4.248, "b": 17.425, "c": 11.366}, "sites": [["Cs", "4c", 0, 0.2498, 0.25], ["Gd", "4a", 0, 0, 0], ["Au", "4c", 0, 0.5353, 0.25], ["Te", "4c", 0, 0.9324, 0.25], ["Te", "8f", 0, 0.3753, 0.5515]], "relaxed_in": "r²SCAN+rVV10", "starting_structure": "a calculated one from the Open Quantum Materials Database"}, "ground_state": {"method": "r²SCAN+rVV10", "program": "our DFT code", "energy_above_hull_meV_per_atom": 48, "magnetic_order": "antiferromagnetic", "kind_of_order_is_decided_in_this_method": false}, "notes_on_the_results": {"notes": ["Part of Gd 5d lies far down, among the s bands, which pull its lower mark down to −9.1 eV, and can pull its centre too, which comes out at −2.54 eV, so neither is given as a value.", "Within 1.5 eV of the Fermi level the density of states, per eV and atom and averaged over about 0.1 eV, is highest (1.12) at −1.25 eV. It stays above half of that from −2.28 to −0.03 eV, which reaches beyond those 1.5 eV. Within 1.5 eV of the Fermi level it is lowest (0.000) at +1.40 eV.", "These states are calculated without spin–orbit coupling, which would split Au 5d, Cs 5p, Gd 4f and Te 5p.", "The remaining notes are on the crystal's structure and ground state.", "The magnetic order is undecided, since the lowest states are too close to rank with confidence.", "r²SCAN+rVV10 can choose the wrong magnetic order in a metal."]}, "run_times": {"this_property": ["Our DFT code, r²SCAN+rVV10 single point with density of states, with its SCF unconverged (24 atoms, 60 k-points, 384-point k-mesh for the density of states, spin-polarised): 2.2 h on 16 vCPUs (Intel Xeon).", "Our DFT code, r²SCAN+rVV10 single point with density of states (24 atoms, 60 k-points, 384-point k-mesh for the density of states, spin-polarised): 35 min on 32 vCPUs (Intel Xeon).", "Our DFT code, r²SCAN+rVV10 single point with density of states (24 atoms, 210 k-points, 384-point k-mesh for the density of states, spin-polarised): 22 min on 16 vCPUs (Intel Xeon).", "Together these used 60 vCPU-hours."]}}